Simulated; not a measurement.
{"formula": "Dy2Cu(SO4)2(TeO3)2", "space_group": "P-1", "property": "electronic permittivity and Born charges", "method": {"name": "HSE06 perturbation theory, with the ions held, on the structure from r²SCAN, in its magnetic order", "program": "our DFT code", "known_error": "In our tests of HSE06 on 15 magnetic insulators, beside four in which it gave no value or didn't finish, the electronic permittivity was typically 6% from the measured one, and no crystal's mean error was much over 10%, except in two compounds of Eu, whose values were 20 and 51% too high, but no tested crystal had 4f in the core."}, "notes": ["The indices and the reflectance, at normal incidence, hold well below the gap and above the vibrations, and the polarisability is by Clausius and Mossotti's relation. A single permittivity is a mean over directions, and the single index and the reflectance follow from the mean electronic permittivity. The principal indices are listed lowest first, and the birefringence is their spread.", "Tensors have x along a and y in the plane of a and b, and a Born tensor is that of the atom at its site's listed position, with a row for each direction of the field. An element's sites are numbered in the structure's order.", "The structure's stability wasn't tested in HSE06.", "The values leave out spin–orbit coupling.", "The remaining notes are on the crystal's structure and ground state.", "Dy is calculated as trivalent, with its 4f electrons held in the core, so their moment and levels are left out. Its PAW file is pslibrary's, regenerated with an added f projector that was set by agreement with VASP.", "The ground state's values with spin–orbit coupling are our DFT code's without it, plus the changes that VASP finds in r²SCAN, since our DFT code can't add it with our PAW files that hold 4f electrons in the core.", "r²SCAN can choose the wrong magnetic order, or give one to a crystal that really has none."], "caution": "The crystal's structure or ground state is in some doubt; see the notes after the results.", "structure": {"cell": {"a": 5.159, "b": 7.832, "c": 8.118, "alpha": 62.38, "beta": 74.08, "gamma": 85.28}, "sites": [["Dy", "2i", 0.066, 0.2501, 0.5209], ["Cu", "1a", 0, 0, 0], ["Te", "2i", 0.4926, 0.7273, 0.1531], ["S", "2i", 0.257, 0.7459, 0.7504], ["O", "2i", 0.1413, 0.743, 0.9371], ["O", "2i", 0.1485, 0.5837, 0.7385], ["O", "2i", 0.1763, 0.921, 0.5934], ["O", "2i", 0.2524, 0.9275, 0.1569], ["O", "2i", 0.2536, 0.5591, 0.3888], ["O", "2i", 0.2708, 0.1866, 0.7562], ["O", "2i", 0.4469, 0.2599, 0.287]], "relaxed_in": "r²SCAN", "starting_structure": "a measured one from the Crystallography Open Database"}, "values": {"electronic_permittivity": 3.31, "refractive_index": 1.82, "principal_refractive_indices": [1.75, 1.841, 1.866], "birefringence": 0.116, "reflectance_below_the_gap": 0.084, "electronic_polarisability_Å3_per_formula_unit": 29.0, "electronic_permittivity_tensor": [[3.48, 0.01, 0.02], [0.01, 3.19, -0.16], [0.02, -0.16, 3.26]], "born_charges_e": [{"site": "Dy", "mean": 4.13, "tensor": [[4.28, -0.14, 0.11], [0.16, 3.84, 0.24], [-0.02, 0.01, 4.26]]}, {"site": "Cu", "mean": 2.09, "tensor": [[2.5, 0.04, -0.21], [-0.2, 1.79, -0.5], [-0.05, 0.03, 1.98]]}, {"site": "Te", "mean": 3.71, "tensor": [[4.31, 0.09, -0.05], [0.12, 3.47, -0.71], [0.12, -0.84, 3.34]]}, {"site": "S", "mean": 3.81, "tensor": [[3.59, -0.05, 0.42], [-0.25, 3.97, 0.58], [-0.09, 0.45, 3.86]]}, {"site": "O1", "mean": -1.68, "tensor": [[-1.3, 0.01, -0.2], [0.09, -1.59, -0.9], [-0.03, -0.84, -2.16]]}, {"site": "O2", "mean": -1.7, "tensor": [[-1.63, -0.18, -0.5], [-0.27, -2.2, -0.09], [-0.42, -0.03, -1.28]]}, {"site": "O3", "mean": -1.75, "tensor": [[-1.45, 0.22, -0.69], [0.28, -2.11, 0.42], [-0.59, 0.38, -1.7]]}, {"site": "O4", "mean": -1.89, "tensor": [[-2.14, 0.67, 0.26], [0.46, -1.76, 0.26], [-0.14, 0.7, -1.76]]}, {"site": "O5", "mean": -1.98, "tensor": [[-1.67, 0.07, 0.9], [-0.38, -1.94, 0.85], [0.96, 0.45, -2.34]]}, {"site": "O6", "mean": -1.98, "tensor": [[-2.77, -1.07, -0.74], [-0.58, -1.33, -0.09], [-0.35, -0.07, -1.83]]}, {"site": "O7", "mean": -1.7, "tensor": [[-2.47, 0.37, 0.58], [0.47, -1.23, -0.31], [0.59, -0.24, -1.39]]}]}, "ground_state": {"method": "r²SCAN", "program": "our DFT code", "energy_above_hull_meV_per_atom": 0, "magnetic_order_without_4f_moments": "antiferromagnetic"}, "notes_on_the_results": {"notes": ["The remaining notes are on the crystal's structure and ground state.", "Without a U, the gap in r²SCAN of a compound with moments on an open d shell can be several times too narrow."]}, "run_times": {"this_property": ["Our DFT code, HSE06 single point (42 atoms, 12 k-points, spin-polarised): 16 min on 16 vCPUs (AMD EPYC).", "Our DFT code, HSE06 DFPT permittivity and Born charges with their ground state (42 atoms, 12 k-points, spin-polarised): 40 min on 32 vCPUs (AMD EPYC).", "Together these used 26 vCPU-hours."]}}